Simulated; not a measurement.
{"title": "The residual resistivity of ZrN (rock salt) with vacancies on sites of N, 5.8 for each 100 of all its sites, which is 12% of its N sites", "composition, at.%": {"Zr": 53.1, "N": 46.9}, "the perfect crystal": "ZrN (rock salt), Fm-3m (225)", "series": ["The residual resistivity of ZrN (rock salt) with vacancies on sites of N", "The residual resistivity of ZrN (rock salt) with defects, about 6 for each 100 of all the crystal's sites", "The residual resistivity of nitrides with vacancies on sites of N, about 6 for each 100 of all the crystal's sites"], "method": "The Kubo–Greenwood formula, summed by our own script on the levels and velocities of plane-wave PAW DFT in VASP 6.6.1, in r²SCAN, PBEsol and LDA, all on structures that PBEsol relaxed at 520 eV on 2×2×2 k-points. Each method has one self-consistent run on each cell, on 8 other inequivalent k-points, at 400 eV, with a Gaussian smearing of 0.1 eV and the PBE PAW datasets N and Zr_sv. The runs have no spin, and no moments were tried. A periodic cell conducts perfectly by itself, so each one's conductivity, as a mean over directions, was summed with an added scattering rate η of 0.1 to 0.5 eV (a Lorentzian's half width), and fitted to 1/(ρ + aη) + cη. The result is the cells' mean ρ, and the extrapolation is our own. The atoms are at rest, so it leaves out phonons, as well as grain boundaries, surfaces, spin–orbit coupling and localisation beyond the cell.", "structures found by": "Three supercells of different shapes each had 104 Zr and 104 N sites. In each, 12 random N atoms were taken out. Each cell was shaken and relaxed on the learned potential PET-MAD, and PBEsol then relaxed its atoms and its cell. The disorder is frozen in, and wasn't annealed. We didn't calculate whether the crystal would hold so much, or would hold it in this form, so a real film may instead have other defects, clusters or a second phase.", "our tests": "We compared about 680 of our results with about 3 defects for each 100 sites, in PBEsol, with the dilute limit by another method and program, which they needn't match exactly. In hosts with ample carriers, about 530 defects with no spin gave a median of 0.99 times that limit, with four fifths between 0.78 and 1.22 times, and all between 0.3 and 2.5. Another 70 weak scatterers, whose limit is under 5 µΩ·cm, gave 0.8 to 2.3 times, and 34 that were run with spin 0.2 to 1.9. In semimetals and other hosts with few carriers, 46 gave 0.1 to 3.3 times. That leaves out the cases that we call unresolved and ten whose guests lay in another place, and no larger amount was compared. The functionals share these errors, so their spread is no bound on them.", "lab check": "This method narrowly passed its lab check on crystals. r²SCAN (or PBEsol, for three with moments) was off by a factor of 1.32 on average, where our limit for passing is 1.35, against the measured residual resistivities of 21 crystals with 2 to 26% of vacancies or solutes. It gave 0.6 to 1.3 times the measured value, but 3.5 times for one nitride whose perfect crystal is unstable. It put in the right order all ten pairs that differ only in amount, and whose measured values differ by over 20%. None had interstitials or exchanged atoms, and none was of NiAl, TiN, Ru, Mo, Rh or Ir.", "results": {"r²SCAN": {"the residual resistivity, in µΩ·cm": 69.2, "the same from each cell alone, µΩ·cm": [71.0, 66.6, 70.0], "the same from η of 0.2 to 0.6 eV, µΩ·cm": 71.4, "the same for the perfect crystal, which should give zero, µΩ·cm": 0.1, "states at the Fermi level, per eV and atom": 0.34, "the perfect crystal's states there": 0.31}, "PBEsol": {"the residual resistivity, in µΩ·cm": 68.1, "the same from each cell alone, µΩ·cm": [72.3, 65.4, 66.4], "the same from η of 0.2 to 0.6 eV, µΩ·cm": 70.4, "the same for the perfect crystal, which should give zero, µΩ·cm": 0.1, "states at the Fermi level, per eV and atom": 0.35, "the perfect crystal's states there": 0.32}, "LDA": {"the residual resistivity, in µΩ·cm": 67.8, "the same from each cell alone, µΩ·cm": [72.7, 65.0, 65.8], "the same from η of 0.2 to 0.6 eV, µΩ·cm": 70.1, "the same for the perfect crystal, which should give zero, µΩ·cm": 0.1, "states at the Fermi level, per eV and atom": 0.36, "the perfect crystal's states there": 0.32}}, "the methods' range, as % of their mean": 2, "the resistivity over the number of defects for each 100 of all the sites, µΩ·cm": {"r²SCAN": 12, "PBEsol": 12, "LDA": 12}, "each element's rough share of the states at the Fermi level within the atoms' spheres, in r²SCAN, %": {"Zr": 85, "N": 15}, "the relaxed cells, in PBEsol": {"density, g/cm³": 7.27, "the perfect crystal's density, g/cm³": 7.4, "swelling over the perfect crystal with as many sites, % by volume (unsure by 0.5 points or more)": 0.2, "the largest principal strain of any cell against the perfect crystal, at equal volumes, % (unsure by up to 2 points)": 0.2, "rms move of the atoms from their sites, Å": 0.04, "shortest and typical distance from an atom of the first element to the nearest of the second, Å": {"N–N": [3.19, 3.2], "N–Zr": [2.19, 2.25], "Zr–Zr": [3.08, 3.15]}}, "the first cell": {"vectors, Å": [[6.834, -9.115, 6.839], [-11.39, -6.834, 0.002], [4.561, -6.84, -11.409]], "atoms, Å": [["N", -2.28, -18.23, -4.56], ["N", -2.28, -9.12, -9.13], ["N", 9.11, -13.67, -2.28], ["N", 0.01, -18.23, -2.29], ["N", 2.28, -11.39, -6.85], ["N", 4.56, -9.12, -6.84], ["N", -4.55, -13.67, -6.84], ["N", 0.01, -15.96, -4.56], ["N", 2.29, -13.67, -4.57], ["N", 4.56, -11.39, -4.55], ["N", -4.56, -15.95, -4.57], ["N", 2.27, -15.95, -2.28], ["N", 4.55, -13.66, -2.29], ["N", 6.84, -11.39, -2.28], ["N", -2.27, -15.96, -2.27], ["N", -4.55, -9.11, -6.84], ["N", 4.56, -15.96, -0.02], ["N", 6.83, -13.66, 0.01], ["N", -2.28, -18.23, -0.01], ["N", -2.27, -11.39, -6.85], ["N", 0.0, -9.12, -6.84], ["N", 2.27, -6.85, -6.86], ["N", -2.29, -13.67, -4.56], ["N", 0.0, -11.4, -4.57], ["N", 2.28, -9.12, -4.58], ["N", 4.57, -6.83, -4.56], ["N", -4.55, -11.4, -4.57], ["N", 0.0, -13.68, -2.3], ["N", 2.28, -11.4, -2.29], ["N", 4.56, -9.13, -2.29], ["N", -4.54, -13.67, -2.28], ["N", 0.0, -15.96, -0.01], ["N", 2.29, -13.68, 0.01], ["N", 4.56, -11.39, -0.01], ["N", -4.56, -15.95, 0.0], ["N", -4.56, -6.84, -4.57], ["N", 4.56, -13.67, 2.27], ["N", 6.84, -11.39, 2.27], ["N", -2.29, -15.96, 2.27], ["N", -2.28, -9.12, -4.57], ["N", 0.0, -6.84, -4.57], ["N", 2.27, -4.55, -4.57], ["N", -6.83, -9.11, -4.55], ["N", -2.28, -11.39, -2.28], ["N", 0.0, -9.12, -2.32], ["N", -6.83, -11.39, -2.27], ["N", -2.28, -13.67, 0.0], ["N", 2.27, -9.11, 0.01], ["N", 4.57, -6.83, 0.0], ["N", -4.55, -11.39, 0.0], ["N", 0.0, -13.69, 2.29], ["N", 2.27, -11.39, 2.28], ["N", 4.56, -9.12, 2.26], ["N", -4.55, -13.67, 2.27], ["N", -6.84, -6.83, -2.28], ["N", 2.27, -13.68, 4.54], ["N", -4.55, -15.95, 4.56], ["N", -4.56, -9.12, -2.29], ["N", 0.0, -4.55, -2.29], ["N", -9.11, -9.11, -2.28], ["N", -2.27, -9.12, 0.0], ["N", 2.28, -4.55, 0.01], ["N", -6.83, -9.12, -0.01], ["N", -2.28, -11.39, 2.28], ["N", 2.28, -6.83, 2.29], ["N", -6.83, -11.38, 2.27], ["N", -2.27, -13.67, 4.55], ["N", 0.0, -11.4, 4.56], ["N", 2.28, -9.12, 4.55], ["N", 0.01, -18.23, -6.84], ["N", -6.83, -4.55, 0.0], ["N", 6.83, -18.23, -4.56], ["N", 9.12, -15.96, -4.56], ["N", -2.27, -4.55, 0.01], ["N", 0.0, -2.27, 0.0], ["N", -9.12, -6.84, 0.0], ["N", -4.55, -9.12, 2.28], ["N", -2.28, -6.83, 2.3], ["N", 0.01, -4.55, 2.29], ["N", -4.55, -15.95, -9.12], ["N", 2.28, -15.96, -6.85], ["N", 4.55, -13.66, -6.83], ["N", 6.84, -11.39, -6.85], ["N", 2.29, -18.22, -4.57], ["N", 4.56, -15.96, -4.55], ["N", 6.83, -13.67, -4.56], ["N", -2.29, -13.67, -9.13], ["N", 0.01, -11.4, -9.12], ["N", 2.28, -9.12, -9.12], ["N", 4.58, -6.84, -9.13], ["N", -4.55, -11.4, -9.12], ["N", 0.02, -13.67, -6.83], ["Zr", 6.77, -13.68, -6.86], ["Zr", 2.34, -20.5, -4.56], ["Zr", 4.58, -18.23, -4.56], ["Zr", 6.88, -15.95, -4.65], ["Zr", 9.04, -13.68, -4.51], ["Zr", 0.0, -13.68, -9.05], ["Zr", 2.29, -11.42, -9.17], ["Zr", 4.56, -9.12, -9.13], ["Zr", -2.27, -18.25, -6.84], ["Zr", 0.06, -15.96, -6.85], ["Zr", 2.29, -13.69, -6.87], ["Zr", 4.57, -11.4, -6.84], ["Zr", -0.03, -18.18, -4.6], ["Zr", 2.27, -15.97, -4.56], ["Zr", 4.58, -13.69, -4.56], ["Zr", 6.87, -11.4, -4.59], ["Zr", 0.0, -20.51, -2.28], ["Zr", 2.26, -18.26, -2.29], ["Zr", 4.5, -15.95, -2.29], ["Zr", 6.84, -13.61, -2.29], ["Zr", -4.56, -13.65, -9.12], ["Zr", -2.27, -11.41, -9.14], ["Zr", 0.01, -9.18, -9.14], ["Zr", 2.36, -6.8, -9.13], ["Zr", -4.6, -15.94, -6.84], ["Zr", -2.27, -13.62, -6.86], ["Zr", 0.01, -11.4, -6.85], ["Zr", 2.27, -9.1, -6.86], ["Zr", 4.56, -6.89, -6.83], ["Zr", -2.28, -15.95, -4.5], ["Zr", -0.01, -13.69, -4.57], ["Zr", 2.27, -11.39, -4.55], ["Zr", 4.55, -9.09, -4.56], ["Zr", -2.25, -18.26, -2.29], ["Zr", 0.0, -15.96, -2.3], ["Zr", 2.27, -13.66, -2.27], ["Zr", 4.54, -11.39, -2.28], ["Zr", 0.0, -18.19, 0.01], ["Zr", 2.29, -15.96, 0.0], ["Zr", 4.55, -13.69, -0.01], ["Zr", 6.85, -11.4, 0.01], ["Zr", -4.5, -11.39, -6.84], ["Zr", -2.27, -9.11, -6.86], ["Zr", 0.01, -6.83, -6.79], ["Zr", 2.22, -4.57, -6.84], ["Zr", -4.55, -13.67, -4.58], ["Zr", -2.28, -11.39, -4.56], ["Zr", 0.0, -9.09, -4.54], ["Zr", 2.3, -6.83, -4.64], ["Zr", -4.55, -15.95, -2.31], ["Zr", -2.26, -13.66, -2.28], ["Zr", 0.01, -11.4, -2.34], ["Zr", 2.26, -9.17, -2.26], ["Zr", 4.62, -6.84, -2.3], ["Zr", -2.28, -15.95, 0.0], ["Zr", 0.0, -13.74, -0.02], ["Zr", 2.31, -11.38, 0.0], ["Zr", 4.53, -9.1, -0.01], ["Zr", -2.27, -18.25, 2.27], ["Zr", 0.01, -15.95, 2.29], ["Zr", 2.29, -13.66, 2.29], ["Zr", 4.54, -11.4, 2.22], ["Zr", -6.84, -11.41, -4.49], ["Zr", -4.55, -9.12, -4.56], ["Zr", -2.29, -6.85, -4.64], ["Zr", 0.0, -4.57, -4.52], ["Zr", -4.55, -11.37, -2.3], ["Zr", -2.26, -9.16, -2.24], ["Zr", 0.0, -6.83, -2.33], ["Zr", 2.27, -4.51, -2.28], ["Zr", -4.54, -13.68, 0.02], ["Zr", -2.3, -11.37, 0.01], ["Zr", 0.01, -9.08, -0.09], ["Zr", 2.32, -6.84, 0.06], ["Zr", -4.58, -15.94, 2.32], ["Zr", -2.27, -13.66, 2.27], ["Zr", 0.01, -11.45, 2.32], ["Zr", 2.34, -9.11, 2.28], ["Zr", 4.54, -6.84, 2.22], ["Zr", -2.29, -15.93, 4.56], ["Zr", 0.01, -13.68, 4.56], ["Zr", 2.23, -11.4, 4.55], ["Zr", 4.57, -9.09, 4.58], ["Zr", -6.82, -9.11, -2.28], ["Zr", -4.6, -6.85, -2.34], ["Zr", -2.27, -4.6, -2.25], ["Zr", 0.04, -2.28, -2.29], ["Zr", -6.86, -11.39, 0.0], ["Zr", -4.53, -9.15, -0.01], ["Zr", -2.25, -6.85, 0.06], ["Zr", -0.01, -4.51, -0.04], ["Zr", -4.56, -11.38, 2.31], ["Zr", -2.33, -9.1, 2.24], ["Zr", 0.0, -6.77, 2.34], ["Zr", 2.29, -4.58, 2.29], ["Zr", -4.51, -13.67, 4.48], ["Zr", -2.28, -11.4, 4.56], ["Zr", 0.0, -9.11, 4.64], ["Zr", -9.11, -9.12, 0.02], ["Zr", -6.9, -6.84, 0.02], ["Zr", -4.53, -4.51, -0.02], ["Zr", -2.3, -2.27, 0.06], ["Zr", 6.8, -9.16, 6.8], ["Zr", -6.82, -9.1, 2.22]]}, "run_times": ["relaxations with the learned potential PET-MAD, and not DFT, 4 runs (196 to 208 atoms): 17 to 28 s each on 4 vCPUs (AMD EPYC).", "PBEsol relaxation, in VASP, 5 runs (196 to 208 atoms): 1,084 to 4,060 s each on 32 vCPUs (AMD EPYC, Intel Xeon).", "r²SCAN single point with optical matrix elements, in VASP, 6 runs (196 to 208 atoms): 1,809 to 4,552 s each on 32 vCPUs (AMD EPYC, Intel Xeon).", "PBEsol single point with optical matrix elements, in VASP, 6 runs (196 to 208 atoms): 1,383 to 2,996 s each on 32 vCPUs (AMD EPYC, Intel Xeon).", "LDA single point with optical matrix elements, in VASP, 6 runs (196 to 208 atoms): 1,789 to 2,787 s each on 32 vCPUs (AMD EPYC, Intel Xeon)."]}